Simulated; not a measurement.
{"formula": "LaAl3", "space_group": "P6_3/mmc", "property": "orbital make-up of the electronic states", "method": {"name": "r²SCAN, with Löwdin's projections of the states", "program": "our DFT code", "known_error": "In our tests on 61 crystals, our DFT code and VASP agreed within 0.05 eV on a centre and 1 point on a share nine times in ten, but another choice of orbitals often changes a share by 10 to 60% of itself, and typically moves a centre by 0.1 eV, or by 0.3 for an early metal's d and 0.7 for a metal's p."}, "notes": ["Our DFT code projects the states on free atoms' orbitals, made orthogonal by Löwdin's method, and our own script averages over energy, so counts and shares are approximate.", "A shell's centre is the mean energy of the middle 80% of its filled states, over all its element's atoms, and its marks are the means around their 10% and 90% points. Its count includes its share of the bonds, so a formally empty shell has one too.", "Energies are from the Fermi level, and states are counted down to −12 eV, or −17 for La 5d and Al 3p. A shell may have gaps between its marks, so its centre is a mean and needn't be a level. Weight in a distant band can pull a mark far out, and the centre too.", "Densities of states are of both spins, and are converged to about 5%, except beside narrow peaks and in dips. Those at the Fermi level are averaged over about 0.1 eV, so beside a steep edge they take in its tail.", "The rest of the states lies in shells that aren't named, such as most elements' outer s, or in no orbital, as between the atoms. Most metals' empty p shells aren't projected on, so their neighbours' counts and shares take in part of that weight.", "The d shell of La is wide enough to take in part of the neighbours' states, so its weight in the filled states and at the Fermi level can be too high.", "The f shell of La is empty in the free atom, so its count is mixed in from other states, and its weight in the filled states and at the Fermi level depends much on the projection.", "The remaining notes are on the crystal's structure and ground state.", "A crystal with this formula and space group has been made, but this one began from another, predicted structure, and needn't have the same arrangement of atoms."], "values": {"filled_shells": {"La 5d": {"electrons_per_atom": 2.4, "centre_eV": -2.2, "lower_mark_eV": -5.8, "upper_mark_eV": -0.4}, "La 4f": {"electrons_per_atom": 0.2, "centre_eV": -1.35, "lower_mark_eV": -4.0, "upper_mark_eV": -0.1}, "Al 3p": {"electrons_per_atom": 2.0, "centre_eV": -3.38, "lower_mark_eV": -7.5, "upper_mark_eV": -0.8}}, "states_at_the_fermi_level_per_eV_per_atom": 0.47, "mean_states_per_eV_per_atom_in_ranges_from_the_fermi_level": {"−1.5 to 0 eV": 0.44, "−0.3 to 0 eV": 0.46, "0 to 0.3 eV": 0.47, "0 to 1.5 eV": 0.64}, "shares_at_the_fermi_level_percent": {"Al 3p": 39, "La 5d": 33, "La 4f": 7, "the rest": 21}, "states_at_the_fermi_level_per_eV_per_atom_of_its_element": {"La 5d": 0.63, "La 4f": 0.13, "Al 3p": 0.25}}, "structure": {"cell": {"a": 5.684, "c": 18.103}, "sites": [["La", "2c", "1/3", "2/3", 0.25], ["La", "4f", "1/3", "2/3", 0.0385], ["Al", "2a", 0, 0, 0], ["Al", "2b", 0, 0, 0.25], ["Al", "2d", "1/3", "2/3", 0.75], ["Al", "12k", 0.1683, 0.3366, 0.6285]], "relaxed_in": "r²SCAN", "starting_structure": "a calculated one from the Alexandria database"}, "ground_state": {"method": "r²SCAN", "program": "our DFT code", "energy_above_hull_meV_per_atom": 52, "magnetic_order": "none"}, "notes_on_the_results": {"notes": ["Within 1.5 eV of the Fermi level the density of states, per eV and atom and averaged over about 0.1 eV, is highest (0.94) at the upper end of that range. Within 1.5 eV of the Fermi level it is lowest (0.36) at −0.35 eV.", "The remaining notes are on the crystal's structure and ground state.", "The crystal lies 52 meV per atom above another structure of this formula, one from the Materials Project in space group P6_3/mmc too but with its atoms arranged differently."]}, "run_times": {"this_property": ["Our DFT code, r²SCAN single point with density of states (24 atoms, 147 k-points, 784-point k-mesh for the density of states): 43 s on 16 vCPUs (Intel Xeon)."]}}